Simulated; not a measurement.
{"film": "amorphous In–Ga–Zn oxide (In:Ga:Zn = 3:2:1)", "defect": "an oxygen vacancy", "method": "Plane-wave PAW DFT in VASP 6.6.1, with the potentials In_d, Ga_d_GW, Zn, O and H, at 450 eV, in a periodic amorphous cell of about 72 metal atoms, made self-consistent at the one k-point (¼, ¼, ¼). Each run begins with a rough one in PBEsol, which in a charged cell gives a BRMIX warning, as it starts from neutral atoms. Every run is a single point at a structure that r²SCAN relaxed in our DFT code, in a cell that a learned potential had quenched. A defect's structure is a minimum from a search about one site. It needn't be the lowest there, nor its charge the stable one. The cell has one defect for about 100 O, and a uniform background cancels any charge. Its O are matched to the perfect film's by the least movement, which also names any vacant site, and a distance from the defect is from the nearest of that site and its H. r²SCAN and LAK are meta-GGAs, and HSE06 is a screened hybrid. A hyperfine coupling, as ESR or ENDOR sees it, is between the cell's one unpaired electron and a nucleus, with the atoms at rest, scalar relativity and no spin–orbit coupling. It has an isotropic (Fermi contact) part and a dipolar one, and its principal values include both. The core's polarisation is included for O, and left out for the metals. The nuclear g-factors are 5.586 for ¹H, −0.758 for ¹⁷O, 1.231 for ¹¹⁵In, 1.344 for ⁶⁹Ga and 0.350 for ⁶⁷Zn, from PySCF's table. An atom's spin is that within its own sphere, so the atoms' spins add up to less than one, and H's small sphere holds only about 37% of a neutral H atom's. The spread is the share of the atoms over which the spin lies, by the participation ratio of their spins' sizes. The pattern's standard deviation is that in field of all the ESR lines together, resolved splittings included, from the couplings of all the cell's In, Ga and H, taken as those isotopes, over all directions, at a g of 2 and in a much greater field. It isn't one line's width, and where one nucleus gives most of it, ESR may see separate lines. In, Ga and Zn count as bonded to O within 2.65, 2.35 and 2.5 Å, and to H within 2.45, 2.2 and 2.25, and H to O within 1.3.", "film's_making": "The film is modelled by 8 cubic, periodic and stoichiometric cells of 174 atoms, with no surface and no hydrogen of their own. A learned potential cooled each from a melt, at 10 K/ps from 1,900 to 700 K, at no pressure. r²SCAN relaxed the cells to zero pressure, though a cube keeps a shear stress of about 1 GPa, and aged them: it put a vacancy (neutral, and +2) or a proton at each O, or a hydride beside each metal atom, relaxed, undid that and relaxed again, and kept any form that was over 0.04 eV lower with no O–O or metal–metal bond. A wider search can still find lower ones. A sputtered or ALD film isn't made so, and its structure may differ.", "known_errors": "Such a form is almost never the stable one, and many sites have none. Of about 2,100, 99% lay over the mean of the two neighbouring charges in HSE06, and a neutral H atom by 1.7 to 3.2 eV. In eight small radicals in r²SCAN, each element's largest principal values were on average within 3% of those of PySCF with all electrons. In another, whose spin lies in a p orbital of O, r²SCAN's isotropic part there was 50% too large, and HSE06's 4%. At a Zn with spin in its d shell, the core's term that is left out can exceed the isotropic coupling. In six defects' cells in r²SCAN, four k-points moved the largest isotropic coupling by at most 3%, though in three the gap closed, so a larger cell, which wasn't tried, might not hold the electron so. LAK's and HSE06's values are at r²SCAN's structure, and would differ at their own. No second code has repeated a film.", "lab_check": "Against the largest principal values at ten nuclei, of interstitial Zn in ZnSe, H in CaF₂, muonium in MgO and the radicals ZnH, GaO and InO, HSE06's median miss was 5%, with eight within 30%, which passes our bars of 15% and three quarters. r²SCAN's was 5%, and LAK's 6%. But the only Ga and In among them, in GaO and InO, were 46 and 68% too small in HSE06, 30 and 44% in r²SCAN, and 10 and 12% in LAK. We found no measured coupling of a vacancy, or in a film.", "series": "Hyperfine couplings: oxygen vacancies in amorphous In–Ga–Zn oxide (In:Ga:Zn = 3:2:1)", "cell": {"name": "cell 8, site 126", "atoms_with_no_defect": "In36 Ga24 Zn12 O102", "side_Å": 13.08, "film's_density_g/cm³": 6.15}, "charge": "+1", "metals_about_the_vacant_site_in_the_perfect_film": "InGa2", "atoms_within_4_Å_of_the_defect_or_described_below,_by_their_numbers_in_this_cell,_xyz_in_Å": "the vacant site: 0.00 0.00 0.00; In 15: 1.18 -1.69 0.61; O 147: -0.46 -1.10 1.82; Ga 56: 0.02 0.96 -1.98; Ga 50: -1.58 0.41 1.74; O 135: -1.83 1.88 0.69; O 151: 2.64 -1.14 -0.82; O 75: -1.24 -0.12 -2.76; O 131: 0.85 2.09 2.15; O 74: 2.19 -0.58 2.18; Ga 36: 2.42 1.26 1.69; O 171: 2.69 1.80 -0.01; O 93: -3.18 -0.39 1.24; O 80: 1.59 0.59 -3.05; O 97: 0.99 -3.43 -0.67; O 99: -1.31 -2.76 -2.21; In 19: 3.26 0.83 -1.77; O 170: -1.31 0.88 3.51; In 27: 0.70 -0.81 3.70; O 118: -0.12 2.61 -2.85; In 11: -3.68 1.30 -0.20; In 8: -3.00 0.88 -3.38; In 14: -2.62 3.66 1.54", "electrons": "one more than O²⁻, OH⁻, H⁻ and H₂ need", "spin's_spread": {"r²SCAN": 0.023, "LAK": 0.025, "HSE06": 0.02}, "atom_with_the_most_spin_in_its_sphere": {"r²SCAN": "Ga 56", "LAK": "Ga 56", "HSE06": "Ga 56"}, "nuclei,_which_are_any_H_and_the_atoms_with_the_most_spin_or_contact_density": [{"nucleus": "⁶⁹Ga of atom 56", "neighbours": "O at 1.82, 1.87 and 1.94 Å; nearest metal Zn at 2.80 Å", "from_the_defect_Å": 2.2, "in_the_perfect_film": "O at 1.83, 1.84, 1.86 and 1.95 Å; nearest metal Zn at 2.87 Å", "moved_from_there_Å": 0.36, "spin_in_s,_p_and_d": {"r²SCAN": "0.161 0.129 -0.002", "LAK": "0.165 0.125 -0.004", "HSE06": "0.168 0.131 0.001"}, "isotropic_coupling_MHz": {"r²SCAN": 3140, "LAK": 3286, "HSE06": 3248}, "principal_values_MHz": {"r²SCAN": [3063, 3064, 3295], "LAK": [3204, 3205, 3449], "HSE06": [3167, 3168, 3409]}}, {"nucleus": "¹⁷O of atom 75", "neighbours_(and_how_many_O_each_metal_has)": "Ga at 1.82 Å (3 O), Ga at 1.89 Å (4 O), In at 2.12 Å (6 O)", "from_the_defect_Å": 3.03, "in_the_perfect_film": "Ga at 1.83 Å (4 O), Ga at 1.89 Å (4 O), In at 2.11 Å (6 O)", "moved_from_there_Å": 0.1, "spin_in_s,_p_and_d": {"r²SCAN": "0.008 0.052 0.000", "LAK": "0.008 0.059 0.000", "HSE06": "0.008 0.050 0.000"}, "isotropic_coupling_MHz": {"r²SCAN": -71.2, "LAK": -74.0, "HSE06": -72.8}, "principal_values_MHz": {"r²SCAN": [-60.3, -60.4, -92.8], "LAK": [-62.8, -63.0, -96.2], "HSE06": [-62.0, -62.4, -93.9]}}, {"nucleus": "¹⁷O of atom 118", "neighbours_(and_how_many_O_each_metal_has)": "Ga at 1.87 Å (3 O), Zn at 1.91 Å (4 O), Zn at 1.98 Å (4 O), In at 2.44 Å (6 O)", "from_the_defect_Å": 3.86, "in_the_perfect_film": "Ga at 1.84 Å (4 O), Zn at 1.89 Å (4 O), Zn at 1.97 Å (4 O)", "moved_from_there_Å": 0.42, "spin_in_s,_p_and_d": {"r²SCAN": "0.004 0.043 0.000", "LAK": "0.004 0.047 0.000", "HSE06": "0.005 0.043 0.000"}, "isotropic_coupling_MHz": {"r²SCAN": -38.7, "LAK": -40.7, "HSE06": -39.2}, "principal_values_MHz": {"r²SCAN": [-29.5, -29.9, -56.8], "LAK": [-31.5, -31.9, -58.7], "HSE06": [-29.8, -30.3, -57.6]}}, {"nucleus": "¹¹⁵In of atom 15", "neighbours": "O at 2.11, 2.12, 2.17, 2.17 and 2.21 Å; nearest metal Ga at 3.06 Å", "from_the_defect_Å": 2.15, "in_the_perfect_film": "O at 2.15, 2.17, 2.19, 2.19, 2.23 and 2.30 Å; nearest metal Ga at 3.10 Å", "moved_from_there_Å": 0.05, "spin_in_s,_p_and_d": {"r²SCAN": "0.003 0.003 0.002", "LAK": "0.002 0.002 0.003", "HSE06": "0.003 0.003 0.002"}, "isotropic_coupling_MHz": {"r²SCAN": 103, "LAK": 62, "HSE06": 93}, "principal_values_MHz": {"r²SCAN": [98, 99, 114], "LAK": [56, 57, 72], "HSE06": [87, 88, 105]}}, {"nucleus": "¹¹⁵In of atom 8", "neighbours": "O at 2.06, 2.10, 2.12, 2.18, 2.28 and 2.43 Å; nearest metal Ga at 3.15 Å", "from_the_defect_Å": 4.6, "in_the_perfect_film": "O at 2.07, 2.09, 2.11, 2.18, 2.30 and 2.43 Å; nearest metal Ga at 3.13 Å", "moved_from_there_Å": 0.07, "spin_in_s,_p_and_d": {"r²SCAN": "0.002 0.001 0.000", "LAK": "0.002 0.001 0.000", "HSE06": "0.002 0.001 0.000"}, "isotropic_coupling_MHz": {"r²SCAN": 55.3, "LAK": 46.0, "HSE06": 52.2}, "principal_values_MHz": {"r²SCAN": [53.4, 53.7, 58.9], "LAK": [43.9, 44.3, 49.8], "HSE06": [50.2, 50.5, 55.9]}}, {"nucleus": "¹¹⁵In of atom 14", "neighbours": "O at 2.05, 2.13, 2.13, 2.19 and 2.22 Å; nearest metal In at 3.06 Å", "from_the_defect_Å": 4.76, "in_the_perfect_film": "O at 2.06, 2.08, 2.14, 2.22 and 2.22 Å; nearest metal In at 3.10 Å", "moved_from_there_Å": 0.05, "spin_in_s,_p_and_d": {"r²SCAN": "0.002 0.001 0.000", "LAK": "0.002 0.001 0.000", "HSE06": "0.002 0.001 0.000"}, "isotropic_coupling_MHz": {"r²SCAN": 50.9, "LAK": 43.1, "HSE06": 41.7}, "principal_values_MHz": {"r²SCAN": [49.5, 49.8, 53.6], "LAK": [41.4, 41.6, 46.4], "HSE06": [40.4, 40.6, 44.2]}}], "ESR_pattern's_standard_deviation_mT": {"whole": {"r²SCAN": 126.4, "LAK": 131.8, "HSE06": 130.5}, "without_the_nucleus_that_adds_most": {"r²SCAN": 15.2, "LAK": 10.9, "HSE06": 13.2}}, "run_times": ["r²SCAN single point with spin, and hyperfine couplings, in VASP (173 atoms): 1,943 s on 16 vCPUs (Intel Xeon).", "LAK single point with spin, and hyperfine couplings, in VASP (173 atoms): 2,039 s on 16 vCPUs (AMD EPYC).", "HSE06 single point with spin, and hyperfine couplings, in VASP (173 atoms): 4,984 s on 32 vCPUs (AMD EPYC)."]}